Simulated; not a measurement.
{"step": "Ti(C6H6)* → Ti* + C6H6*", "abbreviations": {"C6H6": "benzene, C6H6"}, "face": "TiSi(210)", "about": "Part of a network of reactions for the thermal atomic layer deposition of TiSi on itself. The slab was cut from the crystal at rev-vdW-DF2's lattice (a = 6.520, b = 3.632, c = 4.994 Å), and is 8.2 Å thick, with its lowest 56% of atoms held and Si outermost. In rev-vdW-DF2 it had the lowest surface energy of 38 endings of 9 low-index faces that aren't polar, each in its smallest cell, at chemical potentials midway between those of the film's equilibria with its two neighbouring solids. In rev-vdW-DF2's tests of this slab with Cl, CO and an adatom, a finer k-mesh than the energies' moved an energy of adsorption by up to 0.005 eV (0.3%), a wider cell (where the site was the same) by 0.006 eV (0.4%), and more held layers by 0.03 eV (1.6%), where the percentages are of those energies' mean size.", "method": "Plane-wave PAW DFT in our DFT code. rev-vdW-DF2 made the structures and vibrations, from starts that learned potentials proposed, and r²SCAN+rVV10, optB88-vdW and RPBE are single points on those structures. optB88-vdW is close kin to rev-vdW-DF2, so their agreement shows little, and RPBE has no dispersion, so it binds large fragments too weakly. A star marks what is adsorbed. Each fragment is alone in its cell on a clean face, where a film that grows is crowded and rough. Energies are electronic, with no zero-point energy unless they say so. The slab is Ti32Si32, with its lowest 36 atoms held, in a cell of 0.97 nm² by 27.5 Å, with a dipole correction. Its k-mesh is 2×2 shifted for structures and 3×3 shifted for energies, which are extrapolated from a Gaussian smearing of 0.2 eV. Each energy had a search for lower electronic states. rev-vdW-DF2's also tested for a magnet, and the other methods have spin only where it found one. Wavenumbers are with the slab held still, so by the reduced mass the stretch of a bond to one of its atoms is too low, by up to about half where that atom is much the lighter. Reactants and products are each at their lowest found, and apart, from runs that aren't among those timed here. Atoms count as bonded within 1.22 times the sum of their covalent radii plus 0.1 Å, and hollows of different stacking aren't told apart.", "search": "The learned potential PET-MAD began 32 scans, and refined the lowest, which it also tried at 24 other places. Another learned potential climbed from 32 copies of the lowest tops. DFT tried 2 of the lowest paths, and a lower one may exist. Moves between sites and conformers are taken to be faster than the step. One calculator jumped between all these structures, which is the likely cause of any warning on its trajectory's energy.", "known_errors": ["Against 15 barriers of small molecules on Ru, Rh, Ir and NiAl, derived from measurements (three are those of functionals that match molecular beams, one of them RPBE), the mean absolute error was 0.41 eV (46% of the mean size) in rev-vdW-DF2, 0.50 (55%) in r²SCAN+rVV10, 0.35 (39%) in optB88-vdW and 0.16 (18%) in RPBE. On average rev-vdW-DF2 put the 7 from the gas 0.56 eV (77%) too low, the 5 splittings on the surface 0.29 eV (31%) too low and the 3 recombinations 0.28 eV (22%) too high. In rev-vdW-DF2, 29 differences between them of over 0.2 eV (0.87 on average) were 58% off, and 86% had the right sign. So rev-vdW-DF2 missed our pass mark (0.2 eV and 25%, with differences under 50% off and 85% right in sign). RPBE met it. Trends between faces are barely tested. No measured case had a halogen, a precursor or a large ligand, or was on Mo or a silicide.", "In all 26 whole reactions that were checked against tabulated enthalpies (of metal halides, carbonyls and RuO₄), all four methods put the way from the gaseous precursor to the film too far uphill, by a mean 1.6 to 1.9 eV a molecule (47% to 57% of the mean size). Their spread doesn't show this error, and how it's shared among the steps is unknown.", "A random 162 steps were searched again on PET-MAD alone, about three times as hard and from another seed. In rev-vdW-DF2 its top was over 0.1 eV lower (about 14% of a typical barrier) in 24, and that much higher in 11. Only 10 of the lower ones were converged saddles that lead to the products, and those were at most 0.5 eV lower.", "As a test of the program alone, VASP made r²SCAN+rVV10 single points on the same structures for 1099 steps of smaller fragments without spin. Its barriers differed from our DFT code's by a mean 0.004 eV (0.6% of their mean size), and by at most 0.03."], "outcome": "In DFT a rough band between a minimum of the reactants and one of the products showed no saddle above both, so the top is the highest minimum on it.", "top_above_the_reactants_eV": {"rev-vdW-DF2": 1.77, "r²SCAN+rVV10": 1.74, "optB88-vdW": 1.64, "RPBE": 1.52, "range": "0.25 eV, 15% of their mean size (0.13 eV without RPBE)"}, "reaction_energy_eV": {"rev-vdW-DF2": 1.74, "r²SCAN+rVV10": 1.7, "optB88-vdW": 1.61, "RPBE": 1.5, "range": "0.24 eV, 15% of their mean size (0.13 eV without RPBE)", "signs": "agree"}, "rates": {"about": "By transition-state theory, at kT/h over the highest in free energy of the top and the two sides, with no tunnelling, diffusion or count of equivalent paths. Where two fragments meet, a constant is per site, and is to be multiplied by both coverages. The adsorbate's atoms vibrate harmonically on a rigid slab, with imaginary modes and those under 50 cm⁻¹ raised to that, which understates the entropy of what is loosely bound.", "°C": [200, 300, 400], "forward": {"rev-vdW-DF2_zero_point_change_to_the_top_eV": 0.02, "rev-vdW-DF2_prefactor_over_the_top_at_300_°C_per_s": "5.7e+14", "log10_rate_constant_per_s": {"rev-vdW-DF2": [-4.4, -1.0, 1.5], "r²SCAN+rVV10": [-4.1, -0.7, 1.7], "optB88-vdW": [-3.0, 0.2, 2.5], "RPBE": [-1.8, 1.2, 3.3], "range": [2.6, 2.2, 1.8], "range_without_RPBE": [1.4, 1.2, 1.0]}}, "backward": {"rev-vdW-DF2_zero_point_change_to_the_top_eV": -0.01, "rev-vdW-DF2_prefactor_over_the_top_at_300_°C_per_s": "1.5e+13", "log10_rate_constant_per_s": {"rev-vdW-DF2": [12.8, 13.0, 13.1], "r²SCAN+rVV10": [12.8, 12.9, 13.0], "optB88-vdW": [12.9, 13.0, 13.1], "RPBE": [12.9, 13.0, 13.1], "range": [0.1, 0.1, 0.1], "range_without_RPBE": [0.1, 0.1, 0.1]}}}, "in_rev-vdW-DF2": {"apart": {"Ti(C6H6)*": "Ti to 2 Si and 3 Ti; C to 1 Ti", "Ti*": "Ti to 3 Si and 2 Ti", "C6H6*": "no bond to the slab"}, "along_the_path": {"before": {"eV_against_the_top_on_the_structures_mesh": -1.69, "parting_Ti1–C6_Å": 2.33, "bonded": "Ti to 3 Si and 2 Ti"}, "top": {"eV_against_the_top_on_the_structures_mesh": 0.0, "parting_Ti1–C6_Å": 3.85, "bonded": "Ti to 3 Si and 2 Ti"}, "after": {"eV_against_the_top_on_the_structures_mesh": 0.0, "parting_Ti1–C6_Å": 3.85, "bonded": "Ti to 3 Si and 2 Ti"}}, "at_the_top": {"bonds_to_the_slab_Å": {"Ti1–Si(s)": [2.5, 2.88, 3.01], "Ti1–Ti(s)": [2.56, 2.67]}, "own_bonds_Å": {"C2–C4": 1.4, "C4–C6": 1.39, "C6–C8": 1.4, "C8–C10": 1.39, "C2–C12": 1.4, "C10–C12": 1.4}, "bader_charge_e": 0.58, "bader_charges_e": {"Ti1": 0.66, "C2": -0.06, "C4": -0.01, "C6": -0.04, "C8": -0.03, "C10": -0.02, "C12": -0.1}, "work_function_eV": {"clean": 4.59, "with_it": 3.6}, "d_band_centre_of_the_bonded_atoms_when_clean_eV": 1.05, "moment_of_the_cell_μB": 1.47, "largest_move_of_a_slab_atom_Å": 0.26, "wavenumbers_cm-1": "35 53 56 75 84 89 103 115 243 386 387 597 599 667 690 829 829 939 948 973 984 996 1027 1034 1140 1155 1164 1334 1341 1459 1461 1568 1575 3050 3058 3075 3077 3088 3092", "structure_Å": "Ti1 0.00 0.00 1.23; C2 -3.98 -3.37 2.73; H3 -4.27 -4.39 2.48; C4 -2.73 -3.10 3.30; H5 -2.02 -3.92 3.46; C6 -2.39 -1.80 3.65; H7 -1.42 -1.60 4.12; C8 -3.28 -0.75 3.42; H9 -3.01 0.28 3.69; C10 -4.52 -1.00 2.84; H11 -5.22 -0.18 2.64; C12 -4.88 -2.31 2.50; H13 -5.88 -2.52 2.11; Si(s) -1.28 0.18 -0.91; Ti(s) 1.03 1.35 -0.84; Ti(s) 0.47 -1.83 -0.50; Si(s) -2.06 -1.86 0.06; Si(s) 2.58 -0.53 0.08"}}, "run_times": ["a search for a fragment's poses with the learned potential PET-MAD (77 atoms): 657 s on 16 vCPUs (Intel Xeon).", "a search for a step's saddles with the learned potential PET-MAD (77 atoms): 1,671 s on 16 vCPUs (AMD EPYC).", "rev-vdW-DF2 search for a saddle and its ends in our DFT code, with the learned potential PET-MAD choosing the steps, 2 runs (77 atoms): 259 to 7,079 s each on 16 vCPUs (AMD EPYC, Intel Xeon).", "rev-vdW-DF2 relaxation of a slab in our DFT code (64 atoms): 52 s on 16 vCPUs (Intel Xeon).", "rev-vdW-DF2 single point on a slab in our DFT code, with a search for lower electronic states, 3 runs (64 to 77 atoms): 33 to 312 s each on 16 vCPUs (AMD EPYC, Intel Xeon).", "r²SCAN+rVV10 single point on a slab in our DFT code, with a search for lower electronic states, 2 runs (64 to 77 atoms): 89 to 684 s each on 16 vCPUs (AMD EPYC).", "optB88-vdW single point on a slab in our DFT code, with a search for lower electronic states, 2 runs (64 to 77 atoms): 43 to 195 s each on 16 vCPUs (AMD EPYC, Intel Xeon).", "RPBE single point on a slab in our DFT code, with a search for lower electronic states, 2 runs (64 to 77 atoms): 33 to 168 s each on 16 vCPUs (AMD EPYC).", "searches for saddles and their ends with a learned potential, and not DFT (77 atoms): 22 s on one shared H100.", "rev-vdW-DF2 force constants of an adsorbate by finite differences in our DFT code, 3 runs (77 atoms): 474 to 783 s each on 16 vCPUs (AMD EPYC, Intel Xeon)."]}